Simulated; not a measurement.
{"formula": "TlMgPO4·6H2O", "space_group": "Pmn2_1", "property": "orbital make-up of the electronic states", "method": {"name": "r²SCAN+rVV10, with Löwdin's projections of the states", "program": "our DFT code", "known_error": "In our tests on 61 crystals, our DFT code and VASP agreed within 0.05 eV on a centre and 1 point on a share nine times in ten, but another choice of orbitals often changes a share by 10 to 60% of itself, and typically moves a centre by 0.1 eV, or by 0.3 for an early metal's d and 0.7 for a metal's p."}, "notes": ["Our DFT code projects the states on free atoms' orbitals, made orthogonal by Löwdin's method, and our own script averages over energy, so counts and shares are approximate.", "A shell's centre is the mean energy of the middle 80% of its filled states, over all its element's atoms, and its marks are the means around their 10% and 90% points. Its count includes its share of the bonds, so a formally empty shell has one too.", "What a shell has below the lowest energy that is counted, as in the 2s bands of N, O and F, is left out, so its count can be short.", "Energies are from the valence-band top, and states are counted down to −12 eV, or −17 for Tl 6s. A shell may have gaps between its marks, so its centre is a mean and needn't be a level. Weight in a distant band can pull a mark far out, and the centre too.", "The shares of the highest filled and the lowest empty state are means over any states that are degenerate with them. Those within 0.3 eV can differ, since a flatter band nearby can outweigh that state.", "The rest of the states lies in shells that aren't named, such as most elements' outer s, or in no orbital, as between the atoms. Most metals' empty p shells aren't projected on, so their neighbours' counts and shares take in part of that weight.", "These states are calculated without spin–orbit coupling, which would split Tl 6p.", "The remaining notes are on the crystal's structure and ground state.", "The gap in r²SCAN+rVV10 is typically 20 to 30% too narrow, by our tests.", "With spin–orbit coupling a gap in r²SCAN+rVV10 is usually too narrow, so it needn't be nearer the real one than the gap without."], "values": {"filled_shells": {"Tl 6s": {"electrons_per_atom": 2.0, "centre_eV": -2.52, "lower_mark_eV": -4.2, "upper_mark_eV": -0.3}, "Tl 6p": {"electrons_per_atom": 0.5, "centre_eV": -2.17, "lower_mark_eV": -4.6, "upper_mark_eV": -1.0}, "H 1s": {"electrons_per_atom": 0.4, "centre_eV": -6.78, "lower_mark_eV": -7.8, "upper_mark_eV": -4.2}, "P 3p": {"electrons_per_atom": 1.1, "centre_eV": -4.38, "lower_mark_eV": -6.7, "upper_mark_eV": -2.7}, "O 2p": {"electrons_per_atom": 5.1, "centre_eV": -3.17, "lower_mark_eV": -7.2, "upper_mark_eV": -0.6}}, "shares_within_0.3_eV_of_the_valence_band_top_percent": {"O 2p": 93, "Tl 6s": 5, "H 1s": 1, "the rest": 1}, "shares_within_0.3_eV_of_the_conduction_band_bottom_percent": {"Tl 6p": 78, "H 1s": 5, "O 2p": 5, "the rest": 11}, "shares_of_the_highest_filled_state_percent": {"O 2p": 86, "Tl 6s": 12, "the rest": 1}, "shares_of_the_lowest_empty_state_percent": {"Tl 6p": 81, "H 1s": 5, "O 2p": 3, "the rest": 11}}, "structure": {"cell": {"a": 6.764, "b": 6.088, "c": 11.146}, "sites": [["Tl", "2a", 0, 0.1332, 0.0083], ["Mg", "2a", 0, 0.1143, 0.3539], ["H", "2a", 0, 0.6634, 0.3849], ["H", "2a", 0, 0.7681, 0.5161], ["H", "4b", 0.1184, 0.4936, 0.2344], ["H", "4b", 0.1748, 0.6834, 0.9226], ["H", "4b", 0.1758, 0.8903, 0.706], ["H", "4b", 0.2052, 0.2906, 0.5444], ["H", "4b", 0.2474, 0.1379, 0.7208], ["P", "2a", 0, 0.5111, 0.7211], ["O", "2a", 0, 0.4304, 0.2755], ["O", "2a", 0, 0.5401, 0.8579], ["O", "2a", 0, 0.7398, 0.6596], ["O", "2a", 0, 0.8026, 0.4286], ["O", "4b", 0.1872, 0.3868, 0.6805], ["O", "4b", 0.2103, 0.0168, 0.2322], ["O", "4b", 0.2279, 0.2202, 0.4649]], "relaxed_in": "r²SCAN+rVV10", "starting_structure": "a calculated one from the Materials Project"}, "ground_state": {"method": "r²SCAN+rVV10", "program": "our DFT code", "energy_above_hull_meV_per_atom": 0, "magnetic_order": "none"}, "run_times": {"this_property": ["Our DFT code, r²SCAN+rVV10 single point with density of states (50 atoms, 48 k-points, 360-point k-mesh for the density of states): 63 s on 16 vCPUs (AMD EPYC)."]}}